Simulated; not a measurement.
{"material": "P-31m Ta₂N(0001) on P6₃/mmc V₂AlC(0001)", "family": "joints between two conductors", "design": {"substrate": "V2AlC", "film": "Ta2N", "fit": 1}, "method": "One abrupt interface between two stoichiometric slabs in vacuum, at 0 K, with the film strained to the substrate. Indices are on the axes of each space group's standard setting. Each crystal was relaxed beforehand in r²SCAN+rVV10 in VASP. The learned potential PET-MAD ranked its faces and endings, and with D3 chose the arrangement, and but for magnetic metals and some other magnets set the film's thinning and inner displacements and each slab's far face, which DFT holds as they are. r²SCAN+rVV10 in our DFT code (PAW, 480 eV, dipole correction) relaxed up to 6 Å on each side of the interface, and the same atoms of each slab alone, for up to three pairs of endings. The values are those of the pair with the highest work of separation less the cost of its two cuts, which is the potential's less what the bare slabs gain in DFT.", "check_against_measurements": {"summary": "The works were compared with published values for 30 pairs. The 6 pairs of solid elements, whose values rest on estimated surface energies, were 0.27 J/m² off (root mean square), but the 24 of a metal on a carbide, nitride or boride, mostly measured as liquid drops and then raised by 28% (the median by which the solid metals' calculated surface energies exceed their liquids' measured surface tensions), were 1.3 J/m² too high on average, and their differences hardly beat predicting none (1.15 against 1.26 J/m²). The work functions of 41 faces, nearly all of elements, were 0.31 eV off, and 0.11 eV too low on average. Works between other compounds, and the distance, are unchecked. About a fifth of the library was added after this comparison: most of its magnets, ordered alloys and semimetals, every crystal of over 24 atoms, and those with Pr, Nd or a noble gas.", "properties": {"work of separation": {"bar": "missed, with an error in a change of 1.18 J/m², against a bar of 0.45 and 1.44 for predicting no change", "least_change_taken_as_resolved": "1.45 J/m²"}, "contact potential": {"bar": "missed, with an error in a change of 0.41 eV, against a bar of 0.30 and 0.82 for predicting no change", "least_change_taken_as_resolved": "0.45 eV"}}}, "warnings": ["Nothing tests how far the two crystals would react in time, or whether this interface could be grown. Other faces, endings or oxygen contents can give very different values."], "substrate": {"formula": "V2AlC", "space_group": "P6_3/mmc", "lattice_lengths_A": [2.88, 2.88, 13.097], "face": "(0001)", "cells_in_the_ending": 1, "outer_planes_before_relaxing": "V, C at 1.1 Å, V at 2.3 Å", "on_the_relaxed_bare_face": "each element's outermost atom lies at a depth of 0.0 Å for V, 1.0 Å for C and 4.4 Å for Al", "bare_work_function_eV": 4.9}, "film": {"formula": "Ta2N", "space_group": "P-31m", "lattice_lengths_A": [5.279, 5.279, 4.923], "face": "(0001)", "cells_in_the_ending": 1, "outer_planes_before_relaxing": "Ta₃, N at 1.2 Å, Ta₃ at 2.4 Å", "on_the_relaxed_bare_face": "each element's outermost atom lies at a depth of 0.0 Å for Ta and 1.2 Å for N", "note": "The lattice lengths are the unstrained crystal's, and the bare levels the strained film's.", "bare_work_function_eV": 5.02}, "fit": "4 cells of Ta₂N(0001) on 13 of V₂AlC(0001), with [11-20] along [7-5-20], in 93.4 Å² and 212 atoms; the film is strained by −1.7% and −1.7% in the plane and +2.0% along its normal", "values": {"work_of_separation_J_per_m2": 5.8, "shortest_distance_across_A": 2.55, "contact_potential_eV": 0.11}, "standard_errors": {}, "definitions": {"work_of_separation_J_per_m2": "The energy to part the interface into two relaxed slabs, with the film still strained.", "shortest_distance_across_A": "The shortest distance between an atom of the substrate and one of the film.", "contact_potential_eV": "The film's work function less the substrate's, on the bare faces that join."}, "search": ["the learned potential PET-MAD, with D3's dispersion, relaxed 128 placings of 6 pairs of endings, and has a work of separation of 6.57 J/m² for this one", "V₂AlC ends, before relaxing and in one cell of its face, in V, C at 1.1 Å, V at 2.3 Å", "Ta₂N ends, before relaxing and in one cell of its face, in Ta₃, N at 1.2 Å, Ta₃ at 2.4 Å"], "other_endings": ["in the same DFT with Ta₂N ending in N, Ta₃ at 1.2 Å, N at 2.5 Å (the cut goes through a plane of N₂, and leaves it partly filled, with N), which ranks 0.21 J/m² behind: contact potential −0.02 eV and work of separation 5.33 J/m², with a bare work function of 4.89 eV for Ta₂N and N–V nearest across (its joined cell's furthest atom, of N, moved 0.41 Å)", "in the same DFT with Ta₂N ending in N₂, Ta₃ at 1.2 Å, N at 2.5 Å, which ranks 1.22 J/m² behind: contact potential +0.09 eV and work of separation 4.60 J/m², with a bare work function of 4.99 eV for Ta₂N and N–V nearest across (its joined cell's furthest atom, of N, moved 0.35 Å)"], "bonding": "shortest distance across 2.55 Å (Ta–V, the film's atom first); contacts within 1.17 times their covalent radii and 0.7 Å of both atoms' shortest: Ta–V 35.3 per nm² at 2.55–3.24 Å", "structure": {"cell_A": [[-2.88, 9.976, 0.0], [-7.199, -7.482, 0.0], [0.0, 0.0, 40.32]], "symbols": "Al V C V Al V C V Al V C V Al V C V Al V C V Al V C V Al V C V Al V C V Al V C V Al V C V Al V C V Al V C V Al V C V Al V C V Al V C V Al V C V Al V C V Al V C V Al V C V Al V C V Al V C V Al V C V Al V C V Al V C V Al V C V Al V C V N N Ta Ta Ta N Ta Ta Ta N N Ta Ta Ta N Ta Ta Ta N N Ta Ta Ta N Ta Ta Ta N N Ta Ta Ta N Ta Ta Ta N N Ta Ta Ta N Ta Ta Ta N N Ta Ta Ta N Ta Ta Ta N N Ta Ta Ta N Ta Ta Ta N N Ta Ta Ta N Ta Ta Ta N N Ta Ta Ta N Ta Ta Ta N N Ta Ta Ta N Ta Ta Ta N N Ta Ta Ta N Ta Ta Ta N N Ta Ta Ta N Ta Ta Ta", "substrate_atoms": 104, "positions_from_the_learned_potential_A": [[-5.76, -3.32, 6.74], [-4.32, -4.15, 8.94], [-5.76, -4.98, 10.06], [-5.76, -3.32, 11.2], [-4.32, -4.16, 13.35], [-5.77, -3.36, 15.51], [-5.77, -5.03, 16.62], [-4.32, -4.2, 17.76], [-7.2, -0.83, 6.74], [-5.76, -1.66, 8.94], [-7.2, -2.49, 10.06], [-7.2, -0.83, 11.2], [-5.76, -1.66, 13.35], [-7.17, -0.87, 15.51], [-7.17, -2.56, 16.66], [-5.69, -1.74, 17.78], [-8.64, 1.67, 6.74], [-7.2, 0.83, 8.94], [-8.64, 0.0, 10.06], [-8.64, 1.67, 11.2], [-7.2, 0.83, 13.35], [-8.64, 1.65, 15.49], [-8.6, 0.01, 16.62], [-7.13, 0.84, 17.72], [-4.32, -0.83, 6.74], [-2.88, -1.66, 8.94], [-4.32, -2.49, 10.06], [-4.32, -0.83, 11.2], [-2.88, -1.66, 13.35], [-4.33, -0.84, 15.49], [-4.3, -2.53, 16.58], [-2.88, -1.67, 17.71], [-5.76, 1.67, 6.74], [-4.32, 0.83, 8.94], [-5.76, 0.0, 10.06], [-5.76, 1.67, 11.2], [-4.32, 0.83, 13.35], [-5.75, 1.66, 15.49], [-5.74, -0.04, 16.61], [-4.35, 0.85, 17.76], [-7.2, 4.16, 6.74], [-5.76, 3.33, 8.94], [-7.2, 2.5, 10.06], [-7.2, 4.16, 11.2], [-5.76, 3.33, 13.35], [-7.21, 4.16, 15.49], [-7.2, 2.49, 16.59], [-5.8, 3.37, 17.72], [-2.88, 1.67, 6.74], [-1.44, 0.83, 8.94], [-2.88, 0.0, 10.06], [-2.88, 1.67, 11.2], [-1.44, 0.83, 13.35], [-2.9, 1.68, 15.51], [-2.92, -0.0, 16.58], [-1.53, 0.81, 17.78], [-4.32, 4.16, 6.74], [-2.88, 3.33, 8.94], [-4.32, 2.5, 10.06], [-4.32, 4.16, 11.2], [-2.88, 3.33, 13.35], [-4.3, 4.19, 15.51], [-4.34, 2.52, 16.62], [-2.98, 3.42, 17.77], [-5.76, 6.65, 6.74], [-4.32, 5.82, 8.94], [-5.76, 4.99, 10.06], [-5.76, 6.65, 11.2], [-4.32, 5.82, 13.35], [-5.75, 6.64, 15.49], [-5.74, 5.02, 16.61], [-4.29, 5.91, 17.78], [-7.2, -5.81, 6.74], [-8.64, 3.33, 8.94], [-7.2, -7.48, 10.06], [-7.2, -5.82, 11.2], [-8.64, 3.33, 13.35], [-7.24, -5.83, 15.51], [-0.04, -0.0, 16.61], [-8.66, 3.26, 17.72], [-1.44, 4.16, 6.74], [-7.2, -4.15, 8.94], [-1.44, 2.5, 10.06], [-1.44, 4.16, 11.2], [-7.2, -4.16, 13.35], [-1.44, 4.15, 15.53], [-1.51, 2.5, 16.66], [-7.24, -4.3, 17.76], [-2.88, 6.65, 6.74], [-8.64, -1.66, 8.94], [-2.88, 4.99, 10.06], [-2.88, 6.65, 11.2], [-8.64, -1.66, 13.35], [-2.85, 6.65, 15.51], [-2.84, 5.05, 16.66], [-8.5, -1.62, 17.77], [-1.44, -0.83, 6.74], [-2.88, 8.31, 8.94], [-4.32, 7.49, 10.06], [-1.44, -0.83, 11.2], [-2.88, 8.31, 13.35], [-1.44, -0.82, 15.49], [-4.3, 7.51, 16.58], [-2.84, 8.33, 17.76], [-5.76, -2.51, 33.58], [-7.92, -0.43, 33.58], [-2.39, 7.44, 32.6], [-6.75, 0.83, 32.6], [-7.42, -2.07, 32.6], [-5.04, 0.4, 31.33], [-1.92, 5.81, 30.13], [-8.4, 1.24, 30.13], [-6.24, -0.84, 30.13], [-5.76, -2.51, 28.87], [-7.92, -0.43, 28.87], [-2.4, 7.47, 27.59], [-6.72, 0.82, 27.59], [-7.44, -2.09, 27.59], [-5.04, 0.4, 26.35], [-1.92, 5.81, 25.13], [-8.4, 1.24, 25.12], [-6.24, -0.84, 25.12], [-5.76, -2.52, 23.85], [-7.93, -0.42, 23.85], [-2.41, 7.51, 22.57], [-6.71, 0.8, 22.59], [-7.47, -2.12, 22.62], [-5.03, 0.38, 21.36], [-2.2, 5.76, 20.17], [-8.46, 1.27, 20.05], [-6.41, -0.69, 20.09], [-3.6, 6.22, 33.58], [-2.88, -1.67, 33.58], [-4.55, -1.29, 32.6], [-1.71, -0.42, 32.6], [-5.26, 6.66, 32.6], [-2.88, 9.13, 31.33], [-4.08, -2.92, 30.13], [-3.36, -0.01, 30.13], [-4.08, 7.89, 30.13], [-3.6, 6.22, 28.87], [-2.88, -1.67, 28.87], [-4.56, -1.25, 27.59], [-1.68, -0.43, 27.59], [-5.28, 6.64, 27.59], [-2.88, 9.13, 26.35], [-4.07, -2.93, 25.11], [-3.37, -0.02, 25.11], [-4.08, 7.9, 25.11], [-3.59, 6.23, 23.85], [-2.88, -1.67, 23.83], [-4.58, -1.28, 22.56], [-1.68, -0.4, 22.57], [-5.25, 6.63, 22.57], [-2.9, 9.15, 21.36], [-4.03, -2.89, 20.08], [-3.35, -0.06, 20.08], [-4.13, 7.92, 20.08], [-2.16, 1.24, 33.58], [-4.32, 3.31, 33.58], [-5.99, 3.7, 32.6], [-3.15, 4.57, 32.6], [-3.83, 1.67, 32.6], [-1.44, 4.14, 31.33], [-5.52, 2.07, 30.13], [-4.8, 4.98, 30.13], [-2.64, 2.9, 30.13], [-2.16, 1.24, 28.87], [-4.32, 3.32, 28.87], [-6.0, 3.73, 27.59], [-3.12, 4.56, 27.59], [-3.84, 1.65, 27.59], [-1.44, 4.15, 26.35], [-5.52, 2.06, 25.12], [-4.8, 4.98, 25.12], [-2.64, 2.9, 25.13], [-2.17, 1.24, 23.85], [-4.32, 3.3, 23.85], [-5.99, 3.74, 22.58], [-3.08, 4.55, 22.62], [-3.86, 1.62, 22.58], [-1.44, 4.15, 21.34], [-5.51, 2.0, 20.05], [-4.83, 4.76, 20.09], [-2.46, 2.68, 20.16], [-7.2, 2.48, 33.58], [-6.48, -5.42, 33.58], [-0.95, 2.45, 32.6], [-5.31, -4.16, 32.6], [-8.86, 2.92, 32.6], [-6.48, 5.39, 31.33], [-0.48, 0.82, 30.13], [-6.96, -3.75, 30.13], [-7.68, 4.14, 30.13], [-7.2, 2.48, 28.87], [-6.48, -5.41, 28.87], [-0.96, 2.49, 27.59], [-5.28, -4.17, 27.59], [-8.88, 2.9, 27.59], [-6.48, 5.39, 26.35], [-0.48, 0.82, 25.12], [-6.96, -3.75, 25.13], [-7.67, 4.15, 25.12], [-7.2, 2.48, 23.84], [-6.47, -5.41, 23.85], [-0.97, 2.52, 22.62], [-5.24, -4.18, 22.57], [-8.89, 2.9, 22.59], [-6.46, 5.41, 21.36], [-0.26, 0.9, 20.09], [-6.85, -3.48, 20.17], [-7.61, 4.18, 20.05]], "relaxed_positions_A": [[-5.76, -3.32, 6.74], [-4.32, -4.15, 8.94], [-5.76, -4.98, 10.06], [-5.76, -3.32, 11.2], [-4.32, -4.16, 13.35], [-5.76, -3.35, 15.5], [-5.77, -5.03, 16.63], [-4.33, -4.19, 17.77], [-7.2, -0.83, 6.74], [-5.76, -1.66, 8.94], [-7.2, -2.49, 10.06], [-7.2, -0.83, 11.2], [-5.76, -1.66, 13.35], [-7.18, -0.85, 15.5], [-7.17, -2.56, 16.65], [-5.7, -1.74, 17.76], [-8.64, 1.67, 6.74], [-7.2, 0.83, 8.94], [-8.64, 0.0, 10.06], [-8.64, 1.67, 11.2], [-7.2, 0.83, 13.35], [-8.64, 1.66, 15.49], [-8.59, 0.01, 16.63], [-7.13, 0.84, 17.74], [-4.32, -0.83, 6.74], [-2.88, -1.66, 8.94], [-4.32, -2.49, 10.06], [-4.32, -0.83, 11.2], [-2.88, -1.66, 13.35], [-4.33, -0.83, 15.48], [-4.3, -2.53, 16.58], [-2.88, -1.66, 17.7], [-5.76, 1.67, 6.74], [-4.32, 0.83, 8.94], [-5.76, 0.0, 10.06], [-5.76, 1.67, 11.2], [-4.32, 0.83, 13.35], [-5.75, 1.67, 15.49], [-5.74, -0.04, 16.62], [-4.34, 0.86, 17.77], [-7.2, 4.16, 6.74], [-5.76, 3.33, 8.94], [-7.2, 2.5, 10.06], [-7.2, 4.16, 11.2], [-5.76, 3.33, 13.35], [-7.2, 4.16, 15.49], [-7.2, 2.49, 16.61], [-5.8, 3.38, 17.74], [-2.88, 1.67, 6.74], [-1.44, 0.83, 8.94], [-2.88, 0.0, 10.06], [-2.88, 1.67, 11.2], [-1.44, 0.83, 13.35], [-2.9, 1.68, 15.5], [-2.92, -0.0, 16.58], [-1.52, 0.81, 17.76], [-4.32, 4.16, 6.74], [-2.88, 3.33, 8.94], [-4.32, 2.5, 10.06], [-4.32, 4.16, 11.2], [-2.88, 3.33, 13.35], [-4.31, 4.19, 15.5], [-4.35, 2.53, 16.63], [-2.99, 3.42, 17.77], [-5.76, 6.65, 6.74], [-4.32, 5.82, 8.94], [-5.76, 4.99, 10.06], [-5.76, 6.65, 11.2], [-4.32, 5.82, 13.35], [-5.75, 6.65, 15.48], [-5.74, 5.02, 16.62], [-4.29, 5.9, 17.77], [-7.2, -5.81, 6.74], [-8.64, 3.33, 8.94], [-7.2, -7.48, 10.06], [-7.2, -5.82, 11.2], [-8.64, 3.33, 13.35], [-7.23, -5.83, 15.5], [-0.04, -0.0, 16.62], [-8.66, 3.26, 17.74], [-1.44, 4.16, 6.74], [-7.2, -4.15, 8.94], [-1.44, 2.5, 10.06], [-1.44, 4.16, 11.2], [-7.2, -4.16, 13.35], [-1.44, 4.16, 15.53], [-1.51, 2.49, 16.65], [-7.23, -4.31, 17.77], [-2.88, 6.65, 6.74], [-8.64, -1.66, 8.94], [-2.88, 4.99, 10.06], [-2.88, 6.65, 11.2], [-8.64, -1.66, 13.35], [-2.86, 6.67, 15.5], [-2.84, 5.05, 16.65], [-8.5, -1.63, 17.77], [-1.44, -0.83, 6.74], [-2.88, 8.31, 8.94], [-4.32, 7.49, 10.06], [-1.44, -0.83, 11.2], [-2.88, 8.31, 13.35], [-1.44, -0.82, 15.48], [-4.3, 7.52, 16.59], [-2.85, 8.31, 17.77], [-5.77, -2.5, 33.54], [-7.92, -0.42, 33.54], [-2.4, 7.44, 32.56], [-6.76, 0.83, 32.56], [-7.43, -2.07, 32.56], [-5.05, 0.41, 31.29], [-1.92, 5.81, 30.09], [-8.4, 1.24, 30.09], [-6.24, -0.84, 30.09], [-5.76, -2.5, 28.83], [-7.92, -0.42, 28.83], [-2.4, 7.48, 27.55], [-6.72, 0.82, 27.55], [-7.44, -2.09, 27.55], [-5.04, 0.41, 26.31], [-1.92, 5.83, 25.1], [-8.4, 1.24, 25.1], [-6.25, -0.85, 25.1], [-5.76, -2.51, 23.83], [-7.92, -0.42, 23.84], [-2.4, 7.49, 22.57], [-6.73, 0.82, 22.57], [-7.45, -2.09, 22.58], [-5.04, 0.38, 21.34], [-2.2, 5.8, 20.15], [-8.44, 1.24, 20.08], [-6.42, -0.7, 20.08], [-3.61, 6.23, 33.54], [-2.88, -1.67, 33.54], [-4.56, -1.28, 32.56], [-1.72, -0.42, 32.56], [-5.27, 6.66, 32.56], [-2.89, 9.13, 31.29], [-4.08, -2.92, 30.09], [-3.36, -0.01, 30.09], [-4.08, 7.89, 30.09], [-3.6, 6.23, 28.83], [-2.88, -1.67, 28.83], [-4.56, -1.25, 27.55], [-1.68, -0.42, 27.55], [-5.28, 6.64, 27.55], [-2.88, 9.14, 26.31], [-4.08, -2.92, 25.08], [-3.36, -0.01, 25.08], [-4.09, 7.89, 25.08], [-3.59, 6.23, 23.83], [-2.88, -1.67, 23.8], [-4.58, -1.28, 22.54], [-1.7, -0.4, 22.54], [-5.26, 6.64, 22.54], [-2.91, 9.15, 21.35], [-4.02, -2.88, 20.09], [-3.35, -0.08, 20.09], [-4.14, 7.91, 20.09], [-2.17, 1.24, 33.54], [-4.32, 3.32, 33.54], [-6.0, 3.7, 32.56], [-3.16, 4.57, 32.56], [-3.83, 1.67, 32.56], [-1.45, 4.15, 31.29], [-5.52, 2.07, 30.09], [-4.8, 4.98, 30.09], [-2.64, 2.9, 30.09], [-2.16, 1.24, 28.83], [-4.32, 3.32, 28.83], [-6.0, 3.74, 27.55], [-3.12, 4.56, 27.55], [-3.84, 1.65, 27.55], [-1.44, 4.15, 26.31], [-5.52, 2.07, 25.09], [-4.79, 4.98, 25.09], [-2.65, 2.9, 25.1], [-2.17, 1.25, 23.83], [-4.33, 3.31, 23.83], [-6.0, 3.73, 22.57], [-3.11, 4.56, 22.58], [-3.85, 1.65, 22.56], [-1.44, 4.15, 21.32], [-5.5, 2.03, 20.07], [-4.82, 4.76, 20.08], [-2.47, 2.67, 20.15], [-7.21, 2.49, 33.54], [-6.48, -5.41, 33.54], [-0.96, 2.46, 32.56], [-5.32, -4.16, 32.56], [-8.87, 2.92, 32.56], [-6.48, 5.39, 31.29], [-0.48, 0.82, 30.09], [-6.96, -3.75, 30.09], [-7.68, 4.15, 30.09], [-7.2, 2.49, 28.83], [-6.48, -5.41, 28.83], [-0.96, 2.49, 27.55], [-5.28, -4.17, 27.55], [-8.88, 2.9, 27.55], [-6.48, 5.4, 26.31], [-0.49, 0.83, 25.09], [-6.95, -3.75, 25.1], [-7.68, 4.14, 25.1], [-7.2, 2.49, 23.83], [-6.48, -5.41, 23.83], [-0.97, 2.5, 22.58], [-5.28, -4.17, 22.56], [-8.89, 2.91, 22.57], [-6.46, 5.41, 21.35], [-0.27, 0.91, 20.08], [-6.83, -3.49, 20.16], [-7.66, 4.19, 20.07]], "largest_force_eV_per_A": 0.065}, "run_times": ["structure search with the learned potential PET-MAD and D3 (212 atoms): 755 s on 16 vCPUs (AMD EPYC).", "r²SCAN+rVV10 relaxation of a slab in our DFT code, 7 runs (104 to 212 atoms): 50 to 906 s each on 16 vCPUs (AMD EPYC, Intel Xeon).", "r²SCAN+rVV10 single point of a slab in our DFT code, 3 runs (212 atoms): 284 to 310 s each on 60 vCPUs (AMD EPYC, Intel Xeon).", "r²SCAN+rVV10 single point of a slab in our DFT code, 4 runs (104 to 108 atoms): 26 to 454 s each on 16 vCPUs (AMD EPYC, Intel Xeon)."]}